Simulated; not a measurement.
{"molecule": "CuCp(thf)", "what": "How (cyclopentadienyl)(tetrahydrofuran)copper ionises, takes up an electron and breaks into ions, in the gas", "formula": "C9H13CuO", "ligands": {"Cp": "cyclopentadienyl", "thf": "tetrahydrofuran"}, "about": "Each species is calculated as one molecule in vacuum, in its lowest form found. Molecules are chosen to fill series, and some have never been made.", "series": ["The ions of MCp(thf), in the gas", "The ions of Cu(thf)X, in the gas", "The ions of CuCpL (L neutral), in the gas", "Ions by the loss of Cp from MCp(thf), in the gas", "Ions by the loss of X from Cu(thf)X, in the gas", "Ions by the loss of Cp from CuCpL (L neutral), in the gas", "Ions by the loss of thf from MCp(thf), in the gas", "Ions by the loss of thf from Cu(thf)X, in the gas", "Ions by the loss of L from CuCpL (L neutral), in the gas"], "method": {"program": "PySCF 2.15.1, with density fitting. Our own code converges most of its orbitals, by direct minimisation, moves the atoms, and does some of its sums in a faster order.", "structures": "Relaxed in ωB97X-D3(BJ) and def2-TZVP (def2-SVP on C and H past 12 atoms), with core potentials beyond Kr, and with diffuse s and p functions for an anion. Differences of its forces gave the harmonic vibrations. Hirshfeld's charges and spins rest on spherical, spin-restricted Hartree–Fock atoms in their ground configurations, with fractional fillings.", "search": "A neutral's shapes, conformers and spins were searched with the learned potential OrbMol-v2, and then with DFT. Each ion was relaxed in its likely spins, first in def2-SVP, from the neutral's structure, from forms that the potential proposed and, with up to 8 atoms, from stretched and bent ones. It's the lowest form that any start reached, even if its bonds changed. Other isomers weren't searched for, and may lie lower.", "energies": "Differences of single points on those structures, with all electrons and scalar relativity (X2C), in x2c-TZVPPall with diffuse s, p and d functions (on H, x2c-TZVPall with a diffuse s). Each electronic state is the lowest found in ωB97X-D3(BJ), and the other methods start from it. Open shells are unrestricted, and so is a singlet where that was found to lower it. The main method is ωB97M-V, whose VV10 term is added after convergence, and B2GP-PLYP is a double hybrid. Each species has the spin that is lowest in ωB97M-V, unless all three other functionals put another lower. PBE0, and r²SCAN more so, tend to spread a hole or an extra electron too widely, which makes such ions too stable. An anion counts only if it holds its electron, in ωB97M-V and at its own structure, since the energy of one that doesn't depends on the basis.", "shared_terms": "Every method's value includes the same spin–orbit shift, from two-component X2C with Boettger's screening, in a split-valence basis, with 30% exact and 70% non-collinear Slater exchange, whose spin part is scaled where a transition metal's spin would otherwise change. In tests that scaling itself lowered a state by up to 0.14 eV (2% of an ionisation energy), and which states had it isn't recorded. The shift can also miss much of a degenerate level's lowering, which matters most in small radicals of heavy metals. Adiabatic values and thresholds are for 0 K, with the same unscaled zero-point energies. Vertical ones have none. An affinity is positive where the anion lies below the neutral.", "neutrals_whose_search_was_refined_in_PBE0-D3(BJ)_in_dft": ["CuCp(thf)", "Cp", "CuCp", "THF"]}, "checks_against_measurements": ["On 24 measured vertical ionisation energies of transition metals' compounds (d⁰ and d¹⁰ halides and oxides, metallocenes and two carbonyls), ωB97M-V is off by a mean of 0.22 eV (2.3%), which passes the limit of 5% that was set beforehand, as do its trends. It had no case like this one, so this counts as unchecked.", "On 23 measured adiabatic ionisation energies of transition metals' compounds (small oxides, carbonyls, Cp compounds and three monofluorides), ωB97M-V is off by a mean of 0.22 eV (2.9%), which passes the limit of 5% that was set beforehand, as do its trends. It had no case like this one, so this counts as unchecked.", "On 36 measured adiabatic electron affinities of transition metals' compounds (mostly oxides and carbonyls, with only two halides), ωB97M-V is off by a mean of 0.20 eV (9.8%), which passes the limit of 12% that was set beforehand, as do its trends. It had no case like this one, so this counts as unchecked.", "On 14 measured vertical detachment energies (two thirds of them of metal halides' closed-shell anions), ωB97M-V is off by a mean of 0.13 eV (2.7%), but that is too few to judge. It gave no value for 1 more. Its mean signed error is -2.0%, and its largest is 0.22 eV. Its differences between related molecules are 17% off, and 5 of the 5 that are clearly not zero have the right sign. The other methods' mean errors are PBE0-D3(BJ) 11.1% on 14, r²SCAN-D4 15.0% on 14, B2GP-PLYP-D3(BJ) 5.4% on 14, CCSD(T) 1.2% on 14.", "On 16 measured thresholds of dissociative ionisation (of halomethanes, three hydrides and three carbonyls), ωB97M-V is off by a mean of 0.25 eV (2.1%), which passes the limit of 3% that was set beforehand, as do its trends. It had no case like this one, so this counts as unchecked.", "Vertical affinities and the other thresholds have no check of their own."], "check_of_the_search": "120 of these molecules, of up to 25 atoms, were drawn at random and calculated again from other starts, with twice the search. Of 63 main-group ones, 59 kept their ionisation energies and adiabatic affinity within 0.05 eV (about 0.5% of an ionisation energy), and in 1 a value changed by over 0.2 eV or only one search found the ion. Of 57 with a transition metal, 54 kept their ionisation energies and adiabatic affinity within 0.05 eV (about 0.5% of an ionisation energy), and in none a value changed by over 0.2 eV or only one search found the ion.", "check_in_a_second_code": "Psi4 1.11 repeated ωB97M-V's single points for 56 small molecules drawn at random, from its own first guess and with no search for the electronic state. Of 99 adiabatic ionisation energies and affinities, 88 agree within 0.02 eV (about 0.2% of an ionisation energy, or 1% of an affinity), and 9 differ by over 0.1 eV. In 8 of those Psi4's total energies are the higher, as they would be if it stopped in a higher state. The median difference is 0.3 meV. ", "doubts": ["Some of these results are doubtful; see the notes after them."], "ionisation": {"vertical_ionisation_energy": {"eV": {"ωB97M-V": 6.93, "PBE0-D3(BJ)": 6.8, "r²SCAN-D4": 6.69, "B2GP-PLYP-D3(BJ)": 6.95}, "agreement": "They agree on its sign, and span 0.26 eV (4% of ωB97M-V's).", "of_which_eV": {"spin–orbit": -0.02}}, "adiabatic_ionisation_energy": {"eV": {"ωB97M-V": 6.48, "PBE0-D3(BJ)": 6.37, "r²SCAN-D4": 6.25, "B2GP-PLYP-D3(BJ)": 7.13}, "agreement": "They agree on its sign, and span 0.88 eV (14% of ωB97M-V's).", "of_which_eV": {"zero-point": -0.03, "spin–orbit": 0.0}}, "the_ion's_relaxation_from_the_neutral's_structure_in_ωB97M-V_eV": -0.44, "the_orbital_that_is_emptied_in_ωB97M-V": {"percent_on": {"C 2p": 76, "Cu 3d": 21}, "rms_radius_Å": 1.8, "without_that_electron_it_is_a": "doublet"}}, "attachment": {"adiabatic_electron_affinity": {"the_ion_is": "loosely held pieces", "eV": {"ωB97M-V": -0.07, "PBE0-D3(BJ)": 0.08, "r²SCAN-D4": 0.06, "B2GP-PLYP-D3(BJ)": -0.12}, "agreement": "They disagree on its sign, and span 0.20 eV (286% of ωB97M-V's).", "of_which_eV": {"zero-point": 0.08, "spin–orbit": 0.0}}, "anion's_vertical_detachment_energy": {"the_ion_is": "loosely held pieces", "eV": {"ωB97M-V": 1.3, "PBE0-D3(BJ)": 1.4, "r²SCAN-D4": 1.63, "B2GP-PLYP-D3(BJ)": 1.35}, "agreement": "They agree on its sign, and span 0.33 eV (25% of ωB97M-V's).", "of_which_eV": {"spin–orbit": 0.0}}, "the_extra_electron's_orbital_in_the_relaxed_anion_in_ωB97M-V": {"percent_on": {"Cu 4s": 82, "C 2p": 6, "beyond the free atoms' filled and partly filled shells": 8}, "rms_radius_Å": 2.2, "without_that_electron_it_is_a": "singlet"}, "notes": ["At the neutral's structure, CuCp(thf)⁻ isn't bound in these calculations, so no vertical affinity is given.", "CuCp(thf)⁻ has 1 stretched or broken Cu–O bond (5.81 Å). Without the long bond, its pieces are C5H5Cu (Hirshfeld charge -0.90) and C4H8O (Hirshfeld charge -0.10).", "A spectrum is unlikely to show the adiabatic value, since that form is so unlike the neutral, and a barrier may lie between them.", "In ωB97M-V the anion lies above the neutral and a free electron, so it's at best metastable.", "With its dipole of 5.5 D in ωB97M-V, the neutral may hold an electron very weakly at its own structure, farther out than these bases reach."]}, "breaking": {"a_threshold_is": "The least energy that an electron has to bring, for two parts at rest in their lowest forms. An ion can appear later than that, since no barrier or rate of breaking is calculated, and attachment happens only at the molecule's resonances, which aren't calculated either. A negative threshold means that the step gives out energy. To break a bond into neutrals or an ion pair, an electron usually has to excite the molecule first, which can take several eV more than the energy given. Only the breaks that are listed were calculated, and another, such as one within a ligand or the loss of H2 or HX, may need less.", "breaks": [{"parts": [{"species": "Cu(thf)", "name": "(tetrahydrofuran)copper", "spins": {"Cu(thf)": "doublet"}, "notes": ["Its ions weren't calculated here."]}, {"species": "Cp", "name": "cyclopentadienyl radical", "spins": {"Cp": "doublet", "Cp⁺": "triplet", "Cp⁻": "singlet"}, "in_ωB97M-V_eV": {"adiabatic ionisation energy": 8.32, "adiabatic electron affinity": 1.78}}], "thresholds": [{"bond dissociation energy at 0 K": "CuCp(thf) → Cu(thf) + Cp", "eV": {"ωB97M-V": 3.13, "PBE0-D3(BJ)": 2.96, "r²SCAN-D4": 3.08, "B2GP-PLYP-D3(BJ)": 3.23}, "agreement": "They agree on its sign, and span 0.27 eV (9% of ωB97M-V's).", "of_which_eV": {"zero-point": -0.15, "spin–orbit": 0.0}}, {"dissociative ionisation": "e⁻ + CuCp(thf) → Cu(thf) + Cp⁺ + 2 e⁻", "eV": {"ωB97M-V": 11.45, "PBE0-D3(BJ)": 11.2, "r²SCAN-D4": 11.28, "B2GP-PLYP-D3(BJ)": 11.41}, "agreement": "They agree on its sign, and span 0.25 eV (2% of ωB97M-V's).", "of_which_eV": {"zero-point": -0.07, "spin–orbit": 0.0}, "dissociation_energy_of_CuCp(thf)⁺_into_these_in_ωB97M-V_eV": 4.98}, {"dissociative attachment": "e⁻ + CuCp(thf) → Cu(thf) + Cp⁻", "eV": {"ωB97M-V": 1.35, "PBE0-D3(BJ)": 1.23, "r²SCAN-D4": 1.4, "B2GP-PLYP-D3(BJ)": 1.39}, "agreement": "They agree on its sign, and span 0.17 eV (13% of ωB97M-V's).", "of_which_eV": {"zero-point": -0.15, "spin–orbit": 0.0}, "dissociation_energy_of_CuCp(thf)⁻_into_these_in_ωB97M-V_eV": 1.28}]}, {"parts": [{"species": "CuCp", "name": "(cyclopentadienyl)copper", "spins": {"CuCp": "singlet", "CuCp⁺": "doublet", "CuCp⁻": "doublet"}, "in_ωB97M-V_eV": {"adiabatic ionisation energy": 7.52, "adiabatic electron affinity": 0.72}}, {"species": "THF", "name": "tetrahydrofuran", "spins": {"THF": "singlet", "THF⁺": "doublet"}, "in_ωB97M-V_eV": {"adiabatic ionisation energy": 9.22}, "notes": ["No form of THF⁻ was found that holds its electron and lies less than 1 eV above THF, in ωB97X-D3(BJ) and without zero-point energy."]}], "thresholds": [{"bond dissociation energy at 0 K": "CuCp(thf) → CuCp + THF", "eV": {"ωB97M-V": 1.05, "PBE0-D3(BJ)": 1.08, "r²SCAN-D4": 1.31, "B2GP-PLYP-D3(BJ)": 1.18}, "agreement": "They agree on its sign, and span 0.26 eV (25% of ωB97M-V's).", "of_which_eV": {"zero-point": -0.07, "spin–orbit": 0.0}}, {"dissociative ionisation": "e⁻ + CuCp(thf) → CuCp⁺ + THF + 2 e⁻", "eV": {"ωB97M-V": 8.56, "PBE0-D3(BJ)": 8.52, "r²SCAN-D4": 8.65, "B2GP-PLYP-D3(BJ)": 8.78}, "agreement": "They agree on its sign, and span 0.26 eV (3% of ωB97M-V's).", "of_which_eV": {"zero-point": -0.13, "spin–orbit": 0.0}, "dissociation_energy_of_CuCp(thf)⁺_into_these_in_ωB97M-V_eV": 2.09}, {"dissociative ionisation": "e⁻ + CuCp(thf) → CuCp + THF⁺ + 2 e⁻", "eV": {"ωB97M-V": 10.27, "PBE0-D3(BJ)": 10.14, "r²SCAN-D4": 10.23, "B2GP-PLYP-D3(BJ)": 10.5}, "agreement": "They agree on its sign, and span 0.36 eV (4% of ωB97M-V's).", "of_which_eV": {"zero-point": -0.16, "spin–orbit": 0.0}, "dissociation_energy_of_CuCp(thf)⁺_into_these_in_ωB97M-V_eV": 3.79}, {"dissociative attachment": "e⁻ + CuCp(thf) → CuCp⁻ + THF", "eV": {"ωB97M-V": 0.33, "PBE0-D3(BJ)": 0.21, "r²SCAN-D4": 0.25, "B2GP-PLYP-D3(BJ)": 0.39}, "agreement": "They agree on its sign, and span 0.18 eV (55% of ωB97M-V's).", "of_which_eV": {"zero-point": -0.12, "spin–orbit": 0.0}, "dissociation_energy_of_CuCp(thf)⁻_into_these_in_ωB97M-V_eV": 0.26}, {"ion pair": "e⁻ + CuCp(thf) → CuCp⁻ + THF⁺ + e⁻", "eV": {"ωB97M-V": 9.55, "PBE0-D3(BJ)": 9.26, "r²SCAN-D4": 9.16, "B2GP-PLYP-D3(BJ)": 9.72}, "agreement": "They agree on its sign, and span 0.56 eV (6% of ωB97M-V's).", "of_which_eV": {"zero-point": -0.21, "spin–orbit": 0.0}}]}], "notes": ["Some or all of the channels that give an ion of Cu(thf) are missing here, and they may need much less than those given."]}, "structures": [{"species": "CuCp(thf)", "spin": "singlet", "in_ωB97X-D3(BJ)": {"parts": [{"part": "Cu", "count": 1, "Hirshfeld_charge_e": 0.31}, {"part": "Cp", "count": 1, "distances_Å": {"Cu–C": [2.05, 2.236, 2.259, 2.539, 2.554]}, "Hirshfeld_charge_e": -0.48}, {"part": "thf", "count": 1, "distances_Å": {"Cu–O": 1.982}, "Hirshfeld_charge_e": 0.16}], "angles_degrees": {"Cp–Cu–O": [146]}, "zero_point_energy_eV": 5.53, "atoms_Å": "Cu 0.000 0.000 0.000; C 1.149 1.857 1.325; C 2.096 1.382 0.384; C 2.178 -0.031 0.503; C 1.275 -0.440 1.545; C 0.627 0.745 2.038; H 0.865 2.900 1.478; H 2.669 1.995 -0.316; H 2.866 -0.685 -0.035; H 1.200 -1.440 1.975; H -0.074 0.786 2.873; C -0.801 2.704 -1.826; C -1.965 2.552 -0.816; C -2.438 1.113 -1.023; O -1.261 0.409 -1.473; C -0.646 1.303 -2.430; H -1.012 3.450 -2.606; H 0.121 2.999 -1.306; H -2.778 3.274 -0.983; H -1.595 2.678 0.211; H -2.802 0.611 -0.117; H -3.202 1.037 -1.816; H -1.192 1.199 -3.384; H 0.393 0.977 -2.563"}}, {"species": "CuCp(thf)⁺", "spin": "doublet", "⟨S²⟩_in_ωB97M-V": 0.76, "starts_relaxed": {"by the learned potential": 28, "by DFT": 3}, "in_ωB97X-D3(BJ)": {"parts": [{"part": "Cu", "count": 1, "Hirshfeld_charge_e": 0.53, "Hirshfeld_spin": 0.31}, {"part": "Cp", "count": 1, "distances_Å": {"Cu–C": [2.19, 2.199, 2.203, 2.261, 2.262]}, "Hirshfeld_charge_e": 0.18, "Hirshfeld_spin": 0.66}, {"part": "thf", "count": 1, "distances_Å": {"Cu–O": 1.908}, "Hirshfeld_charge_e": 0.29, "Hirshfeld_spin": 0.02}], "angles_degrees": {"Cp–Cu–O": [175]}, "zero_point_energy_eV": 5.5, "atoms_Å": "Cu 0.000 0.000 0.000; C 1.700 0.247 1.359; C 2.112 -0.567 0.269; C 1.316 -1.736 0.303; C 0.428 -1.666 1.469; C 0.664 -0.462 2.111; H 2.111 1.224 1.620; H 2.896 -0.336 -0.451; H 1.372 -2.572 -0.397; H -0.279 -2.441 1.769; H 0.181 -0.097 3.018; C -2.492 2.073 -2.688; C -3.530 1.257 -1.911; C -2.783 0.893 -0.639; O -1.385 0.775 -1.059; C -1.201 1.321 -2.407; H -2.706 2.128 -3.764; H -2.433 3.101 -2.298; H -3.808 0.348 -2.468; H -4.449 1.821 -1.698; H -2.835 1.687 0.123; H -3.080 -0.067 -0.195; H -1.049 0.472 -3.091; H -0.301 1.952 -2.391"}}, {"species": "CuCp(thf)⁻", "spin": "doublet", "⟨S²⟩_in_ωB97M-V": 0.75, "starts_relaxed": {"by the learned potential": 24, "by DFT": 3}, "in_ωB97X-D3(BJ)": {"parts": [{"part": "Cu", "count": 1, "Hirshfeld_charge_e": -0.15, "Hirshfeld_spin": 0.82}, {"part": "Cp", "count": 1, "distances_Å": {"Cu–C": [2.22, 2.285, 2.599, 2.69, 2.858]}, "Hirshfeld_charge_e": -0.74, "Hirshfeld_spin": 0.1}, {"part": "thf", "count": 1, "distances_Å": {"Cu–O": 5.806}, "Hirshfeld_charge_e": -0.1, "Hirshfeld_spin": 0.08}], "angles_degrees": {"Cp–Cu–O": [73]}, "zero_point_energy_eV": 5.446, "atoms_Å": "Cu 0.000 0.000 0.000; C -0.835 -1.448 -1.558; C -0.982 -0.373 -2.476; C -1.994 0.488 -1.988; C -2.483 -0.040 -0.769; C -1.772 -1.243 -0.493; H -0.181 -2.315 -1.680; H -0.410 -0.241 -3.397; H -2.326 1.420 -2.456; H -3.264 0.398 -0.143; H -1.966 -1.931 0.334; C 1.996 1.992 -2.841; C 0.780 2.935 -2.697; C 0.188 2.968 -4.111; O 1.274 2.678 -4.991; C 2.011 1.646 -4.339; H 2.927 2.498 -2.543; H 1.882 1.097 -2.211; H 0.060 2.554 -1.958; H 1.096 3.943 -2.384; H -0.600 2.199 -4.221; H -0.229 3.944 -4.404; H 3.017 1.620 -4.785; H 1.522 0.670 -4.519"}}], "notes_on_the_results": {"doubts": ["The double hybrid lies 0.66 eV outside the other functionals' range for the adiabatic ionisation energy. Either side may be wrong, as where one determinant describes a species badly.", "CuCp⁻ keeps 1 imaginary mode, of up to 67i cm⁻¹, which pushing the atoms that way didn't remove.", "In B2GP-PLYP-D3(BJ) the adiabatic ionisation energy is above the vertical one, by up to 0.19 eV in electronic energy, which a method's own lowest structures and states couldn't give. These are single points on ωB97X-D3(BJ)'s, so at least one of the two values is poor there."]}, "run_times": ["ωB97X-D3(BJ) relaxations of a neutral species, with its vibrations, and its single points in four functionals and with spin–orbit coupling, and its ions at that structure, its Hartree–Fock orbitals and its dipole in small fields, in PySCF (24 atoms): 1,167 s on 16 vCPUs (AMD EPYC).", "search over the ions' shapes, conformers and spins, with the learned potential OrbMol-v2, 4 runs (10 to 24 atoms): 26 to 164 s each on 4 vCPUs (AMD EPYC).", "ωB97X-D3(BJ) relaxations of a cation, with its vibrations, and its single points in four functionals and with spin–orbit coupling, in PySCF (24 atoms): 2,034 s on 16 vCPUs (AMD EPYC).", "ωB97X-D3(BJ) relaxations of an anion, with its vibrations, and its single points in four functionals and with spin–orbit coupling, in PySCF (24 atoms): 3,199 s on 16 vCPUs (Intel Xeon).", "search over shapes, conformers and spins, with the learned potential OrbMol-v2 (14 atoms): 29 s on 4 vCPUs (AMD EPYC).", "ωB97X-D3(BJ) relaxations of a neutral species, with its vibrations, and its single points in four functionals and with spin–orbit coupling, in PySCF (14 atoms): 470 s on 8 vCPUs (AMD EPYC).", "ωB97X-D3(BJ) relaxations of a neutral species, with its vibrations, and its single points in four functionals and with spin–orbit coupling, and its ions at that structure, its Hartree–Fock orbitals and its dipole in small fields, in PySCF, 2 runs (10 to 13 atoms): 278 to 519 s each on 4 vCPUs (AMD EPYC).", "ωB97X-D3(BJ) relaxations of a cation, with its vibrations, and its single points in four functionals and with spin–orbit coupling, in PySCF, 2 runs (10 to 13 atoms): 252 to 537 s each on 4 vCPUs (AMD EPYC).", "ωB97X-D3(BJ) relaxations of an anion, with its vibrations, and its single points in four functionals and with spin–orbit coupling, in PySCF (10 atoms): 441 s on 4 vCPUs (AMD EPYC).", "ωB97X-D3(BJ) relaxations of a neutral species, with its vibrations, and its single points in four functionals and with spin–orbit coupling, and its ions at that structure, its Hartree–Fock orbitals and its dipole in small fields, in PySCF (11 atoms): 721 s on 8 vCPUs (AMD EPYC).", "ωB97X-D3(BJ) relaxations of a cation, with its vibrations, and its single points in four functionals and with spin–orbit coupling, in PySCF (11 atoms): 880 s on 8 vCPUs (AMD EPYC).", "ωB97X-D3(BJ) relaxations of an anion, with its vibrations, and its single points in four functionals and with spin–orbit coupling, in PySCF (11 atoms): 577 s on 8 vCPUs (AMD EPYC).", "ωB97X-D3(BJ) relaxations of an anion, in PySCF (13 atoms): 40 s on 4 vCPUs (Intel Xeon)."]}